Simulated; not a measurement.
{"formula": "Mn2CoSn", "space_group": "Imm2", "property": "dilute substitutional solute", "of": {"solute": "Ir"}, "method": {"name": "r²SCAN supercell, relaxed in a fixed cell and corrected for its strain", "program": "dft", "known_error": "In pure non-magnetic metals, plain r²SCAN missed 22 measured heats of solution by 0.13 eV on average and up to 0.5, 32 changes of volume by 0.6 Å³ and up to 3.8, with transition metals' the worst, and 18 bindings with a vacancy by 0.07 eV and up to 0.2, and all three heats at saturation were 0.3 to 0.7 eV too high; no compound was checked; no magnet was checked in this functional."}, "notes": ["One atom of Ir took the place of one of Sn or Co or Mn in an antiferromagnetic supercell of 64 atoms that repeats every 10.8 Å, and the atoms were relaxed in the fixed cell. Each of four unlike sites was calculated.", "An element's sites are numbered in the order in which the structure lists them.", "The values leave out spin–orbit coupling.", "The remaining notes are on the crystal's structure and ground state.", "r²SCAN puts the magnetic metals Cr, Fe and Co too low in energy beside many of their compounds, so one that has been made can seem unstable, most of all where that element is among its competing phases. r²SCAN puts grey tin, the reference for Sn, about 0.1 eV per atom too far below white tin, the metal (against the real difference in Mehl et al., arXiv:2010.07168). So a metal's formation energy can be about 0.1 eV too high for each Sn atom, as our fit to measured intermetallics also finds, with a wide scatter. That changes its energy above the hull only where elemental Sn is a competing phase.", "r²SCAN can give a metal moments that are too large, or that the real one lacks, and can choose the wrong order.", "r²SCAN's large moments on Mn made several metals' volumes over 5% too large in our tests."], "caution": "The crystal's structure or ground state is in some doubt; see the notes after the results.", "values": {"replaces": "Sn", "heat_of_solution_from_its_element_eV": -1.23, "chemical_potential_of_the_replaced_atom_for_that_heat_from_its_element_eV": 0.0, "heat_of_solution_at_saturation_eV": -0.33, "change_of_volume_Å3_per_solute_atom": -7.4, "solute_moment_μB": 0.3}, "structure": {"cell": {"a": 3.53, "b": 4.175, "c": 8.188}, "sites": [["Mn", "2a", 0, 0, 0], ["Mn", "2b", 0, 0.5, 0.2531], ["Co", "2a", 0, 0, 0.515], ["Sn", "2b", 0, 0.5, 0.7606]], "relaxed_in": "r²SCAN", "starting_structure": "a calculated one from the Materials Project"}, "ground_state": {"method": "r²SCAN", "program": "dft", "energy_above_hull_meV_per_atom": 142, "magnetic_order": "antiferromagnetic"}, "notes_on_the_results": {"notes": ["Its heat of solution on Sn is −1.23 eV, counted from fcc Ir (space group Fm-3m), so dissolving it gives off heat. By these energies the host lies above a mixture of other phases, and so can't grow in equilibrium. The conditions that those would set stand in for its growth, and of them the one that favours the solute most is taken, with a chemical potential, counted from the element at 0 K, of 0.00 eV for Sn, in equilibrium with elemental Sn. The heat would be −1.10 eV on Co, −0.70 eV on Mn2 and −0.42 eV on Mn1, in the growth that favours each. So those differences needn't be site preferences. The Ir prefers the site of Sn to that of Co by 0.13 eV where the host is grown poorest in Sn or Co, and the site of Sn to that of Co by 0.48 eV where it is poorest in Mn. At saturation the heat on Sn is −0.33 eV, with chemical potentials, counted from the elements at 0 K, of −0.89 eV for Ir and 0.00 eV for Sn, in equilibrium with elemental Sn and solid IrSn₂ from the Materials Project. With little or no cost even then, it may dissolve far beyond the dilute limit, or form a compound that isn't listed. The host lies 142 meV per atom above its competing phases of other formulas, and is taken as level with them for the chemical potentials, which is a convention: setting them by the host and some of those phases could move a heat by many times that much.", "With the Ir on Sn, relaxing moves the nearest atoms: 4 Co by 0.04 Å outwards; 8 Mn by 0.09 to 0.22 Å inwards. The Ir ends 0.10 Å off the site, and as nearest neighbours has 8 Mn at 2.64 to 2.68 Å and 4 Co at 2.68 to 3.02 Å. By the cell's stress and the host's bulk modulus, each atom of Ir would shrink the crystal by 7.4 Å³, or 49% of a mean atom's volume. For the fixed cell's strain, 0.01 eV has been taken off its energy there. The Ir has a moment of 0.28 μB. A real solute's may fluctuate or be screened, which this calculation can't show, and its size and heat depend on it. The cell has a net moment of 0.89 μB, along the solute's.", "On Co the Ir would change the volume by +3.7 Å³, has a moment of 0.31 μB, and has 8 Mn at 2.67 to 2.87 Å and 4 Sn at 2.76 to 2.91 Å. On Mn2 it would change the volume by +0.6 Å³, has next to no moment, and has 4 Mn at 2.71 to 2.76 Å, 4 Co at 2.72 to 3.12 Å and 4 Sn at 2.72 Å. On Mn1 it would change the volume by −0.2 Å³, has next to no moment, and has 4 Mn at 2.67 Å, 4 Sn at 2.71 to 2.79 Å and 4 Co at 2.89 Å.", "No site between the atoms was calculated. Each cell was relaxed again after the Ir had been pushed 0.3 Å off its place, so that no symmetry could hold it. That gained no more than 0.02 eV. A lower form may still have been missed. Zero-point motion and the entropy of vibrations are left out.", "The remaining notes are on the crystal's structure and ground state.", "The crystal's relaxation began in space group F-43m with 4 atoms in the primitive cell, and didn't keep that symmetry.", "Against the structure on which the magnetic orders were first compared, the lowest one's relaxation strains the crystal by up to 26.4% and shifts atoms by up to 0.05 Å."]}, "run_times": {"this_property": ["Choice of a supercell: 2 s on 16 vCPUs (AMD EPYC).", "r²SCAN single point (8 atoms, 1,152 k-points, spin-polarised): 22 s on 16 vCPUs (AMD EPYC).", "r²SCAN single point, 14 runs (spin-polarised): from 15 s (8 atoms, 1,152 k-points) to 5.0 min (64 atoms, 144 k-points) on 16 vCPUs (AMD EPYC), summing to 27 min.", "r²SCAN relaxation in a fixed cell, 12 runs (64 atoms, 16 k-points, spin-polarised): from 82 s (5 steps) to 4.0 min (7 steps) on 16 vCPUs (AMD EPYC), summing to 25 min.", "Together these used 14 vCPU-hours.", "Its runs, timed or not, include those on the perfect crystal, but not any shared ones behind its elements' energies and its competing phases."]}}